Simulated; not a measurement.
{"material": "amorphous SiO₂/largely crystalline HfO₂ with an oxide layer of 50% Dy and 50% Li", "family": "dipole layers between amorphous silica and largely crystalline hafnia", "design": {"dopant": "Li", "codopant": "Dy", "share": 50}, "added_cations_1e14_per_cm2": {"Dy": 3.63, "Li": 3.63}, "method": "Learned potentials made this structure. NEP89 quenched the two films, and PET-MAD relaxed them, and then, with every mass set to 25 u, melted the middle of the stack at 5000 K, held it at 3200 K for 4.5 ps, cooled it to 1400 K in 9 ps and then to 100 K, and relaxed it. r²SCAN in our DFT code at 500 eV (PAW, Γ point, dipole correction) then relaxed it for up to 12 steps, towards 0.12 eV/Å. Atoms tagged 0 stayed where the potentials put them, and those tagged 2 moved as one body. The undoped stacks' and crystalline oxides' values were calculated beforehand in our DFT code, with the same PAW files. A threshold shift is the vacuum step of a blank, which is the same stack with a layer of HfO₂, less this stack's. The learned potential is poor for open 4f shells, so it melted Y in place of Dy, and only the DFT relaxation tells the two apart. There Dy is trivalent, with its 4f electrons held in the core, so their levels are left out of the gap.", "check_against_measurements": "This method missed its check: for six elements, differences between mean shifts were 0.32 V off, where 0.25 was allowed and predicting no change gives 0.44. That supports a large change's direction, and not its size. The other quantities are unchecked. Measured with Dy alone, in other stacks: about −0.25 V from a 1 nm cap, of which an unknown share reached the interface (Van Elshocht et al., Journal of Vacuum Science and Technology B 27, 209, 2009). No measured shift was compared for Li.", "limits": "There is no silicon channel, gate metal or fixed charge, and the layer was put at the interface by hand. The potentials have no explicit long-range electrostatics. PET-MAD's energies favour large dipoles more than r²SCAN's do, so it probably exaggerates differences between layers. The slab's free faces can set its gap. The melt's height is fixed by an assumed volume for each oxide, which the added thickness mostly repeats.", "note": "This is one small glass. Its step scatters from glass to glass by 0.6 to 1.2 V, depending on the layer, so only the mean of many is a prediction. A state's shares are as our DFT code divides it among the atoms, and another division would give other shares.", "caution": "Some of these results are doubtful; see the notes after them.", "zero_of_the_shifts": "The blank only adds HfO₂ to HfO₂, which should shift nothing, yet its vacuum step lies 0.26 ± 0.05 V from that of the stack with no layer, for an unknown cause. So the zero of these shifts is unsure by about that much, and those from the blank were mostly more negative than the measured ones.", "threshold_shift_of_all_cells_V": {"mean": -0.614, "standard_error": 0.071, "cells": 128, "mean_from_the_stack_with_no_layer": -0.349}, "r2SCAN": {"vacuum_step_hafnia_less_silica_eV": -0.333, "slab_gap_eV": 4.37, "highest_filled_state_shares": {"Si": 0.01, "O": 0.94, "Hf": 0.05, "Li": 0.0, "Dy": 0.01}, "lowest_empty_state_shares": {"Si": 0.14, "O": 0.6, "Hf": 0.2, "Li": 0.03, "Dy": 0.03}, "threshold_shift_V": -1.446, "largest_force_left_eV_per_angstrom": 0.1, "dopants": {"Dy": {"effective_coordination_number": 4.91, "oxygen_bond_angstrom": 2.215, "share_of_its_oxygens_on_Si": 0.58, "share_of_its_oxygens_on_Hf": 0.47}, "Li": {"effective_coordination_number": 3.43, "oxygen_bond_angstrom": 1.988, "share_of_its_oxygens_on_Si": 0.88, "share_of_its_oxygens_on_Hf": 0.31}}, "Si_O_Si_bridges": 40, "oxygens_on_one_Si": 16, "O_O_bonds": 0}, "structure_from_the_learned_potentials": {"cell_angstrom": [10.5, 10.5, 28.0], "elements": "Si O O Si O O O O O O O O O O Si O O O O Si O Si O Si O O O Si O O Si O Si Si O O O O O Si O O Si Si Si Si Si O O O O O O Si Si O O O Si Si Si Si O O O O O O Si Si O O O O O Hf O O Hf Hf O O O Hf Hf O Hf O Hf O O Hf O O O O O O O O O O Hf Hf O Hf O Hf Hf Hf O O Hf O O O O O O O O Hf O O O O O O Hf O O Hf O Hf Hf O Hf O Hf Hf Hf O O O O Li O O O Dy O O Li O Li Li O Dy Dy Dy", "tags": "0110000011001011011111110101001001100110111010111110011011000011000001101222211212122212221112222212212111211111211122111211212112221111222121221111111111111111", "positions_angstrom": [[5.218, 5.362, 7.901], [4.615, 2.028, 11.64], [8.293, 3.712, 9.258], [4.324, 3.213, 6.012], [1.137, 1.319, 5.828], [6.629, 0.207, 6.03], [0.399, 10.289, 7.982], [4.559, 6.758, 7.342], [2.789, 4.982, 9.513], [3.429, 10.401, 14.445], [2.836, 3.386, 5.37], [2.194, 7.564, 6.558], [0.868, 8.566, 9.945], [7.838, 1.337, 8.148], [1.817, 3.682, 9.173], [9.094, 6.153, 9.987], [4.456, 1.588, 6.141], [8.833, 8.792, 9.706], [4.123, 7.065, 10.552], [7.739, 0.594, 14.127], [5.372, 5.191, 9.488], [4.303, 9.938, 9.307], [3.3, 0.275, 10.208], [6.246, 2.117, 11.885], [0.028, 6.51, 5.41], [9.239, 5.512, 13.948], [10.154, 7.907, 7.563], [8.514, 7.478, 10.734], [5.563, 3.87, 5.136], [4.366, 4.037, 7.435], [10.462, 4.445, 14.012], [4.326, 9.26, 6.19], [7.028, 4.199, 5.838], [9.412, 4.874, 9.042], [8.946, 7.608, 12.34], [3.38, 8.829, 8.554], [7.637, 2.713, 6.046], [5.479, 9.287, 10.204], [2.996, 2.508, 14.702], [1.472, 2.885, 6.107], [2.216, 1.227, 12.46], [6.882, 7.298, 10.815], [5.423, 7.93, 11.138], [0.607, 7.782, 6.24], [3.169, 1.571, 11.164], [0.201, 0.11, 6.361], [8.517, 6.957, 13.898], [4.107, 4.828, 11.94], [6.744, 3.562, 12.243], [9.509, 1.522, 10.244], [5.086, 8.256, 12.625], [1.792, 2.91, 7.698], [9.182, 0.542, 6.049], [4.073, 5.399, 10.473], [8.212, 2.122, 9.555], [9.522, 5.233, 7.459], [6.917, 1.618, 10.452], [2.25, 2.608, 10.322], [10.381, 8.952, 8.795], [7.81, 1.194, 6.546], [5.103, 0.162, 6.582], [3.623, 8.076, 7.129], [0.343, 4.243, 9.471], [10.434, 3.625, 15.427], [5.194, 0.178, 8.19], [0.514, 9.245, 5.526], [6.644, 5.122, 7.133], [0.252, 3.848, 5.634], [9.777, 5.136, 5.872], [2.442, 1.095, 14.181], [9.048, 8.013, 15.037], [8.309, 4.967, 5.15], [9.047, 0.125, 13.281], [5.498, 8.564, 21.039], [5.499, 5.845, 20.855], [2.001, 7.099, 22.436], [2.0, 5.846, 20.855], [9.467, 10.154, 16.842], [9.17, 0.604, 18.689], [5.496, 1.844, 22.428], [7.038, 9.949, 15.04], [3.746, 0.551, 22.793], [7.248, 4.617, 19.3], [7.247, 9.681, 21.325], [0.248, 4.436, 21.342], [1.995, 3.319, 21.046], [3.523, 8.466, 17.524], [7.244, 2.991, 22.862], [8.995, 1.844, 22.431], [8.998, 3.322, 21.05], [1.389, 5.214, 13.96], [2.389, 6.224, 15.421], [1.715, 7.088, 17.332], [7.247, 8.245, 22.858], [1.991, 0.595, 20.841], [9.002, 5.85, 20.861], [8.994, 0.597, 20.842], [2.0, 8.566, 21.038], [0.228, 4.959, 19.098], [0.246, 2.99, 22.864], [5.496, 0.593, 20.841], [6.94, 7.021, 18.228], [3.748, 4.434, 21.335], [2.14, 5.545, 18.685], [8.709, 2.194, 17.596], [5.548, 5.68, 18.76], [3.749, 8.247, 22.857], [2.018, 0.616, 18.656], [8.82, 5.765, 18.523], [4.099, 3.437, 16.187], [9.478, 7.523, 17.722], [3.746, 4.493, 19.286], [5.499, 7.097, 22.437], [3.688, 9.826, 19.198], [0.263, 10.0, 19.277], [3.587, 1.645, 17.888], [7.244, 0.549, 22.798], [3.751, 5.802, 22.81], [8.377, 4.861, 16.875], [0.875, 0.905, 14.62], [0.611, 1.709, 17.826], [3.749, 9.682, 21.321], [7.354, 10.154, 18.907], [3.87, 6.949, 18.712], [7.249, 5.802, 22.815], [5.289, 9.495, 17.134], [8.999, 8.568, 21.047], [2.531, 4.672, 16.869], [10.151, 1.821, 16.048], [5.498, 3.318, 21.043], [0.256, 5.803, 22.818], [1.994, 1.844, 22.429], [10.353, 3.39, 12.808], [7.236, 3.267, 16.54], [5.341, 0.534, 18.506], [6.937, 6.743, 14.086], [0.25, 9.684, 21.323], [0.243, 0.549, 22.798], [9.001, 7.101, 22.443], [0.29, 8.47, 16.529], [7.248, 4.436, 21.34], [3.928, 5.018, 14.775], [3.746, 2.991, 22.858], [0.253, 8.247, 22.857], [6.079, 1.943, 17.459], [2.399, 7.78, 9.996], [8.245, 1.855, 15.077], [3.909, 7.611, 15.735], [1.17, 7.817, 14.914], [7.599, 8.694, 16.946], [6.574, 0.995, 13.028], [1.903, 9.686, 17.189], [10.02, 8.978, 13.625], [5.533, 4.523, 17.167], [7.264, 10.133, 9.655], [2.86, 4.165, 13.374], [5.853, 3.289, 15.032], [10.386, 1.448, 12.179], [5.769, 4.947, 13.561], [5.052, 9.096, 14.546]]}, "structure_after_r2SCAN": {"cell_angstrom": [10.5, 10.5, 28.0], "elements": "Si O O Si O O O O O O O O O O Si O O O O Si O Si O Si O O O Si O O Si O Si Si O O O O O Si O O Si Si Si Si Si O O O O O O Si Si O O O Si Si Si Si O O O O O O Si Si O O O O O Hf O O Hf Hf O O O Hf Hf O Hf O Hf O O Hf O O O O O O O O O O Hf Hf O Hf O Hf Hf Hf O O Hf O O O O O O O O Hf O O O O O O Hf O O Hf O Hf Hf O Hf O Hf Hf Hf O O O O Li O O O Dy O O Li O Li Li O Dy Dy Dy", "tags": "0110000011001011011111110101001001100110111010111110011011000011000001101222211212122212221112222212212111211111211122111211212112221111222121221111111111111111", "positions_angstrom": [[5.218, 5.362, 7.901], [4.707, 2.112, 11.394], [8.309, 3.745, 9.236], [4.324, 3.213, 6.012], [1.137, 1.319, 5.828], [6.629, 0.207, 6.03], [0.399, 10.289, 7.982], [4.559, 6.758, 7.342], [2.803, 5.026, 9.424], [3.602, 10.524, 14.284], [2.836, 3.386, 5.37], [2.194, 7.564, 6.558], [0.836, 8.578, 9.974], [7.838, 1.337, 8.148], [1.812, 3.737, 9.134], [9.09, 6.213, 9.927], [4.456, 1.588, 6.141], [8.815, 8.856, 9.601], [4.126, 7.079, 10.425], [7.857, 0.763, 13.908], [5.4, 5.174, 9.473], [4.273, 9.96, 9.295], [3.244, 0.35, 10.103], [6.306, 2.244, 11.773], [0.028, 6.51, 5.41], [9.343, 5.666, 13.676], [10.154, 7.907, 7.563], [8.501, 7.553, 10.62], [5.563, 3.87, 5.136], [4.366, 4.037, 7.435], [10.584, 4.617, 13.719], [4.326, 9.26, 6.19], [7.028, 4.199, 5.838], [9.417, 4.909, 9.037], [8.947, 7.773, 12.187], [3.38, 8.829, 8.554], [7.637, 2.713, 6.046], [5.411, 9.357, 10.27], [3.133, 2.639, 14.555], [1.472, 2.885, 6.107], [2.355, 1.319, 12.37], [6.872, 7.339, 10.672], [5.409, 7.914, 11.065], [0.607, 7.782, 6.24], [3.235, 1.659, 11.048], [0.201, 0.11, 6.361], [8.625, 7.108, 13.749], [4.123, 4.852, 11.858], [6.775, 3.705, 12.082], [9.657, 1.585, 10.078], [5.089, 8.04, 12.586], [1.792, 2.91, 7.698], [9.182, 0.542, 6.049], [4.076, 5.416, 10.404], [8.302, 2.153, 9.502], [9.522, 5.233, 7.459], [7.053, 1.641, 10.43], [2.239, 2.677, 10.286], [10.381, 8.952, 8.795], [7.81, 1.194, 6.546], [5.103, 0.162, 6.582], [3.623, 8.076, 7.129], [0.363, 4.326, 9.454], [10.566, 3.785, 15.118], [5.194, 0.178, 8.19], [0.514, 9.245, 5.526], [6.644, 5.122, 7.133], [0.252, 3.848, 5.634], [9.777, 5.136, 5.872], [2.594, 1.21, 14.065], [9.255, 8.187, 14.796], [8.309, 4.967, 5.15], [9.142, 0.32, 13.016], [5.663, 8.782, 20.683], [5.664, 6.063, 20.498], [2.166, 7.318, 22.08], [2.165, 6.064, 20.498], [9.612, 10.363, 16.536], [9.335, 0.823, 18.373], [5.661, 2.062, 22.072], [7.238, 10.073, 14.807], [3.911, 0.769, 22.436], [7.398, 4.8, 18.924], [7.412, 9.9, 20.969], [0.413, 4.655, 20.986], [2.16, 3.538, 20.69], [3.676, 8.673, 17.211], [7.409, 3.21, 22.506], [9.16, 2.062, 22.074], [9.162, 3.541, 20.693], [1.506, 5.388, 13.677], [2.548, 6.387, 15.128], [1.88, 7.304, 17.02], [7.412, 8.464, 22.502], [2.156, 0.814, 20.485], [9.167, 6.069, 20.504], [9.159, 0.816, 20.485], [2.165, 8.784, 20.682], [0.39, 5.166, 18.768], [0.41, 3.209, 22.508], [5.661, 0.812, 20.484], [7.144, 7.25, 17.974], [3.912, 4.652, 20.979], [2.298, 5.761, 18.353], [8.796, 2.397, 17.302], [5.717, 5.935, 18.416], [3.914, 8.466, 22.501], [2.151, 0.83, 18.314], [8.994, 5.979, 18.195], [4.254, 3.544, 16.065], [9.674, 7.732, 17.42], [3.925, 4.696, 18.92], [5.663, 7.316, 22.081], [3.856, 10.087, 18.846], [0.429, 10.195, 18.929], [3.679, 1.862, 17.48], [7.409, 0.768, 22.441], [3.916, 6.021, 22.453], [8.557, 5.11, 16.526], [1.014, 1.012, 14.452], [0.694, 1.908, 17.548], [3.914, 9.901, 20.965], [7.485, 10.387, 18.562], [4.022, 7.186, 18.431], [7.414, 6.021, 22.459], [5.446, 9.708, 16.803], [9.164, 8.787, 20.691], [2.644, 4.84, 16.587], [10.251, 2.004, 15.764], [5.663, 3.537, 20.687], [0.421, 6.022, 22.462], [2.159, 2.062, 22.073], [10.46, 3.569, 12.507], [7.363, 3.526, 16.298], [5.516, 0.733, 18.182], [7.066, 6.931, 14.062], [0.414, 9.903, 20.967], [0.408, 0.768, 22.442], [9.166, 7.319, 22.087], [0.471, 8.683, 16.205], [7.412, 4.655, 20.984], [4.033, 5.158, 14.549], [3.91, 3.21, 22.502], [0.418, 8.465, 22.5], [6.095, 2.308, 17.257], [2.352, 7.756, 10.063], [8.351, 2.039, 14.822], [4.089, 7.763, 15.478], [1.361, 8.022, 14.594], [7.804, 8.871, 16.66], [6.577, 1.12, 12.928], [2.071, 9.904, 16.862], [10.138, 9.096, 13.291], [5.688, 4.857, 16.783], [7.227, 10.242, 9.608], [2.97, 4.234, 13.272], [5.966, 3.429, 14.808], [10.572, 1.595, 11.993], [5.852, 5.151, 13.419], [5.245, 9.235, 14.344]]}, "notes_on_the_results": {"known_limit": "Where our DFT code holds a lanthanide's 4f shell in the core, it uses pslibrary's PAW files with an added f projector. That projector was set by agreement with VASP, so a repeat in VASP isn't wholly independent. "}, "run_times": ["melt and quench of 2 cells with the learned potential PET-MAD, 64 runs (160 atoms): 2,082 to 7,195 s each on 4 vCPUs (AMD EPYC, Intel Xeon).", "r²SCAN relaxation in our DFT code, 128 runs (160 atoms): 103 to 866 s each on 16 vCPUs (AMD EPYC, Intel Xeon).", "HSE06 single point in our DFT code, 4 runs (160 atoms): 633 to 886 s each on 16 vCPUs (AMD EPYC, Intel Xeon)."]}